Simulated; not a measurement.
{"formula": "Rb2LiUSe4", "space_group": "P2/m", "property": "magnetic ordering temperature, exchange couplings and magnons", "method": {"name": "r²SCAN+rVV10 fit to collinear orders' energies, with a classical Monte Carlo", "program": "The DFT code and UppASD 6.0.2", "known_error": "Our tests had too few crystals with such spins to give its error."}, "notes": ["The couplings are from the energies of collinear orders, with the relaxed crystal held. 16 runs were made, in cells of up to 32 atoms. The k-meshes have 20 to 48 points.", "The Curie–Weiss temperature is much rougher than an ordering temperature, and can have the wrong sign where couplings compete.", "With the same couplings, quantum spins S would have mean-field and Curie–Weiss temperatures (S + 1)/S times as large as these classical ones.", "The remaining notes are on the crystal's structure and ground state.", "A partly filled 5f shell has several states in r²SCAN, and a calculation can end in one that is up to 0.1 eV per atom above the lowest, with another gap and another ranking of the magnetic orders.", "The ground state's moments on uranium are the spins alone, without the orbital moments that spin–orbit coupling brings. The real moments on uranium, and their order, may be quite different, or they may vanish.", "r²SCAN puts the filled 5f levels of uranium too high and the empty ones too low, so the real gap may be much wider than r²SCAN's.", "With spin–orbit coupling a gap in r²SCAN+rVV10 is usually too narrow, so it needn't be nearer the real one than the gap without.", "r²SCAN+rVV10 can choose the wrong magnetic order, or give one to a crystal that really has none."], "caution": "Some of these results are doubtful; see the notes after them.", "structure": {"cell": {"a": 7.013, "b": 4.273, "c": 8.157, "beta": 107.14}, "sites": [["Rb", "1a", 0, 0, 0], ["Rb", "1e", 0.5, 0.5, 0], ["Li", "1f", 0, 0.5, 0.5], ["U", "1g", 0.5, 0, 0.5], ["Se", "2m", 0.2504, 0, 0.6913], ["Se", "2n", 0.2746, 0.5, 0.3099]], "relaxed_in": "r²SCAN+rVV10", "starting_structure": "a calculated one from the Alexandria database"}, "values": {"neel_temperature_K": null}, "ground_state": {"method": "r²SCAN+rVV10", "program": "dft", "energy_above_hull_meV_per_atom": 44, "magnetic_order": "antiferromagnetic"}, "notes_on_the_results": {"notes": ["Those differ slightly, which adds to the error of any difference between the runs, and can by itself fail a check.", "Because of the f moments of U, none of the figures below is given as a value.", "They are fitted to E = −Σ J e·e over pairs of unit vectors, so a positive J favours parallel spins. There are 5 couplings, out to 8.5 Å, which take in those of longer bonds. Of the couplings, 1 is too small to tell from none, and taken as none. The fit misses the energies by 0.15 meV per spin, where those energies span 8.6 meV per spin. So large a misfit could hide weak couplings that matter, so the results are rough. The spins are U 1.0 μB, as their shares of the net moment when all are parallel. Spin–orbit coupling is left out, and the functional describes the f moments of U badly, so what follows may be far from the truth.", "The chief couplings in meV, each with the first atom's number of such neighbours and how their spins lie: U–U −3.02 (2 at 4.27 Å, opposed), +0.19 (2 at 7.01 Å, parallel), −0.60 (4 at 8.21 Å, opposed), −0.46 (2 at 8.55 Å, parallel).", "All of one atom's couplings add up to: U +7.91 meV. In such a sum each counts as positive where it favours this order. In the model, parallel spins lie 8.4 meV per spin above this order, with the structure held.", "In the model this order is stable against every small turn, so no spiral, canting or other order lies lower.", "In a classical Monte Carlo (UppASD) it orders at 12 K, against 31 K in mean field. In one direction its order has next to no stiffness, since its layers or chains are hardly coupled or since couplings cancel, and a lone layer or chain of such spins never quite orders. So the Monte Carlo's figure is only an estimate: the temperature at which the order spreads across the finite sample that was simulated, or across one of its layers. Whether and where the real crystal orders would depend on its anisotropy and on quantum fluctuations, which are left out. The Curie–Weiss temperature is −35 K for these classical spins.", "Magnons, by UppASD's linear spin-wave theory without anisotropy: their band is 17 meV wide, and long waves travel at 10 km/s in the fastest direction. The long waves' speed in the slowest direction couldn't be settled."]}, "run_times": {"this_property": ["r²SCAN+rVV10 single point, 6 runs (spin-polarised): from 15 s (16 atoms, 48 k-points) to 34 s (32 atoms, 20 k-points) on 16 vCPUs (Intel Xeon), summing to 2.0 min.", "r²SCAN+rVV10 single point, 10 runs (spin-polarised): from 52 s to 2.8 min (both of those: 16 atoms, 48 k-points) on 16 vCPUs (Intel Xeon), summing to 16 min.", "UppASD, classical Heisenberg Monte Carlo temperature scan with the model's ground state and spin waves (2 spins and 10 couplings per cell, supercells of some thousands of spins): 24 s on 16 vCPUs (AMD EPYC).", "Together these used 4.8 vCPU-hours."]}}